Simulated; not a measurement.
{"formula": "Cu2FeSiSe4", "space_group": "I-42m", "property": "surface energy and band edges", "of": {"face": "(1 0 1)", "termination": "half a plane of Fe, with Se at 0.68 Å beneath it as cut"}, "method": {"name": "r²SCAN on a slab", "program": "dft", "known_error": "Magnets with a gap are untested, and on ten faces of other crystals ionisation energies were on average 0.8 eV too low in r²SCAN and 0.4 eV off in HSE06, and up to 1.7 and 1.1 too low."}, "notes": ["The slab was started in the crystal's magnetic order, and no other was tried at the face.", "The band edges are the crystal's own, and leave out the face's states in the gap.", "The moments are sizes, for each element's outermost atoms, however deep those lie. Each is within a sphere whose radius is about 0.4 of its atom's shortest bond, so a change in that bond at the face changes the value by that alone.", "The cut leaves half of one plane on each side, and a face that ends in a whole plane can have very different values.", "The cut breaks 5.9 Cu–Se (2.40 Å) and 5.9 Fe–Se (2.46 Å) bonds per nm², for the two new faces together.", "The slab's atoms weren't shaken in DFT, so any distortion that orders the orbitals at the face may have been missed. In our tests with a U on six faces whose ions have a choice of orbitals, shaking lowered two surface energies, by 12 and 23%.", "The slab is bare and stoichiometric. A learned potential (PET-OMat) chose its cut and starting positions, from which r²SCAN relaxed it, with its middle held. A reconstruction may have been missed.", "The remaining notes are on the crystal's structure and ground state.", "r²SCAN can choose the wrong magnetic order, or give one to a crystal that really has none."], "caution": "Some of these results are doubtful; see the notes after them.", "structure": {"cell": {"a": 5.563, "c": 10.885}, "sites": [["Cu", "4d", 0, 0.5, 0.25], ["Fe", "2a", 0, 0, 0], ["Si", "2b", 0, 0, 0.5], ["Se", "8i", 0.2384, 0.2384, 0.3758]], "relaxed_in": "r²SCAN", "starting_structure": "a calculated one from the Materials Project", "slab": {"atoms": 96, "thickness_A": 29.7, "surface_cell": {"a": 5.56, "b": 12.22, "gamma": 90.0}}}, "values": {"surface_energy_J_per_m2": 0.49, "ionisation_energy_eV": 5.55, "electron_affinity_eV": 4.79, "gap_at_face_eV": 0.65, "filled_surface_states_above_valence_top_eV": 0.1, "tensile_surface_stress_averaged_over_directions_N_per_m": -0.4, "outer_atoms_move_out_from_slab_middle_A": {"Fe": -2.29}, "moment_within_spheres_of_topmost_atoms_μB": {"Fe": 3.08}, "their_moment_within_spheres_in_the_crystal_μB": {"Fe": 3.28}}, "ground_state": {"method": "r²SCAN", "program": "dft", "energy_above_hull_meV_per_atom": 19, "magnetic_order": "antiferromagnetic"}, "notes_on_the_results": {"notes": ["Relaxing forms new Cu–Fe bonds of 2.57 Å.", "It moves Fe atoms by up to 2.6 Å, so the values are of a face that has rearranged, and may no longer end as it was cut.", "A calculation of the band edges in HSE06 failed.", "The remaining notes are on the crystal's structure and ground state.", "Without a U, the gap in r²SCAN of a compound with moments on an open d shell can be several times too narrow."]}, "run_times": {"this_property": ["The learned potential PET-OMat, first guess at the structure, which DFT may not use (16 atoms): 11 s on 4 vCPUs (Intel Xeon).", "The learned potential PET-OMat, screening and relaxations of candidate slabs, 4 runs: from 42 s (at most 96 atoms, 1 face) to 7.2 min (at most 96 atoms, 12 faces) on 16 vCPUs, summing to 13 min.", "r²SCAN relaxation in a fixed cell, 6 runs (8 k-points, spin-polarised, cell with vacuum): from 44 s (32 atoms, 4 steps) to 6.5 min (64 atoms, 7 steps) on 16 vCPUs (AMD EPYC), summing to 21 min.", "r²SCAN single point, 15 runs (spin-polarised): from 22 s (32 atoms, 6 k-points, cell with vacuum) to 22 min (80 atoms, 15 k-points, cell with vacuum) on 16 vCPUs (AMD EPYC), summing to 66 min.", "r²SCAN single point, 2 runs (80 atoms, 45 k-points, spin-polarised, cell with vacuum): 7.5 to 42 min each on 32 vCPUs.", "r²SCAN single point with band energies, 4 runs (spin-polarised): from 18 s (16 atoms, 64 k-points, bands at 1 k-point) to 16 min (96 atoms, 18 k-points, bands at 18 k-points, cell with vacuum) on 16 vCPUs (AMD EPYC), summing to 35 min.", "r²SCAN single point with band energies (16 atoms, 24 k-points, bands at 1 k-point, spin-polarised): 35 s on 4 vCPUs (AMD EPYC).", "HSE06 single point with band energies (16 atoms, 24 k-points, bands at 4 k-points, spin-polarised): 2.0 min on 16 vCPUs (AMD EPYC).", "HSE06 single point, unfinished, 2 runs (6 k-points, spin-polarised, cell with vacuum): 5.0 h (64 atoms) and 5.0 h (48 atoms) on 32 vCPUs (AMD EPYC).", "HSE06 single point (32 atoms, 6 k-points, spin-polarised, cell with vacuum): 66 min on 16 vCPUs (AMD EPYC).", "Together these used 401 vCPU-hours.", "These runs were for 4 cuts of its faces together."]}}